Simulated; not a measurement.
{"formula": "Y2MnIr3", "space_group": "P6_3/mmc", "property": "orbital make-up of the electronic states", "method": {"name": "r²SCAN, with Löwdin's projections of the states", "program": "our DFT code", "known_error": "In our tests on 61 crystals, our DFT code and VASP agreed within 0.05 eV on a centre and 1 point on a share nine times in ten, but another choice of orbitals often changes a share by 10 to 60% of itself, and typically moves a centre by 0.1 eV, or by 0.3 for an early metal's d and 0.7 for a metal's p."}, "notes": ["Our DFT code projects the states on free atoms' orbitals, made orthogonal by Löwdin's method, and our own script averages over energy, so counts and shares are approximate.", "A shell's centre is the mean energy of the middle 80% of its filled states, over all its element's atoms, and its marks are the means around their 10% and 90% points. Its count includes its share of the bonds, so a formally empty shell has one too.", "Energies are from the Fermi level, and states are counted down to −12 eV, or −17 for Y 4d. A shell may have gaps between its marks, so its centre is a mean and needn't be a level. Weight in a distant band can pull a mark far out, and the centre too.", "Densities of states are of both spins, and are converged to about 5%, except beside narrow peaks and in dips. Those at the Fermi level are averaged over about 0.1 eV, so beside a steep edge they take in its tail.", "The rest of the states lies in shells that aren't named, such as most elements' outer s, or in no orbital, as between the atoms. Most metals' empty p shells aren't projected on, so their neighbours' counts and shares take in part of that weight.", "The d shell of Y is wide enough to take in part of the neighbours' states, so its weight in the filled states and at the Fermi level can be too high.", "These states are calculated without spin–orbit coupling, which would split Ir 5d.", "The remaining notes are on the crystal's structure and ground state.", "A non-collinear magnetic order, of which none was calculated, may be lower.", "r²SCAN can give a metal moments that are too large, or that the real one lacks, and can choose the wrong order."], "caution": "The crystal's structure or ground state is in some doubt; see the notes after the results.", "values": {"filled_shells": {"Y 4d": {"electrons_per_atom": 2.2, "centre_eV": -2.64, "lower_mark_eV": -5.1, "upper_mark_eV": -0.4}, "Mn 3d": {"electrons_per_atom": 5.6, "centre_eV": -2.82, "lower_mark_eV": -4.6, "upper_mark_eV": -0.8}, "Ir 5d": {"electrons_per_atom": 8.0, "centre_eV": -2.83, "lower_mark_eV": -4.8, "upper_mark_eV": -0.7}}, "states_at_the_fermi_level_per_eV_per_atom": 0.65, "mean_states_per_eV_per_atom_in_ranges_from_the_fermi_level": {"−1.5 to 0 eV": 0.94, "−0.3 to 0 eV": 0.88, "0 to 0.3 eV": 0.49, "0 to 1.5 eV": 0.58}, "shares_at_the_fermi_level_percent": {"Ir 5d": 43, "Y 4d": 28, "Mn 3d": 13, "the rest": 16}, "states_at_the_fermi_level_per_eV_per_atom_of_its_element": {"Y 4d": 0.53, "Mn 3d": 0.5, "Ir 5d": 0.56}}, "structure": {"cell": {"a": 5.474, "c": 8.228}, "sites": [["Y", "4f", "1/3", "2/3", 0.0638], ["Mn", "2a", 0, 0, 0], ["Ir", "6h", 0.8312, 0.6624, 0.25]], "relaxed_in": "r²SCAN", "starting_structure": "a calculated one from the Alexandria database"}, "ground_state": {"method": "r²SCAN", "program": "our DFT code", "energy_above_hull_meV_per_atom": 18, "magnetic_order": "antiferromagnetic"}, "notes_on_the_results": {"notes": ["Within 1.5 eV of the Fermi level the density of states, per eV and atom and averaged over about 0.1 eV, is highest (1.11) at −0.30 eV. Within 1.5 eV of the Fermi level it is lowest (0.44) at +0.20 eV.", "The remaining notes are on the crystal's structure and ground state.", "The crystal lies 18 meV per atom above another structure of this formula, one built by analogy with a form of Y₂NiIr₃, in space group R-3m.", "In its magnetic order, a distortion shifts atoms by up to 0.03 Å, which is averaged out in the structure that is given."]}, "run_times": {"this_property": ["Our DFT code, r²SCAN single point with density of states (24 atoms, 7×7×7 k-mesh, 13×13×13 k-mesh for the density of states, spin-polarised): 10 min on 16 vCPUs (AMD EPYC)."]}}